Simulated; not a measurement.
{"formula": "Cu2CdSnTe2S2", "space_group": "Fmm2", "property": "point defect", "of": {"defect": "Cr on Sn's site"}, "method": {"name": "r²SCAN+rVV10 supercell at one k-point, searched from several starting structures in PBEsol, corrected for its size, and set against HSE06's band edges", "program": "VASP 6.6.1, with our DFT code for the band edges and the permittivity, and pydefect 0.10.1 for the correction", "known_error": "Twenty-nine levels of Ti to Cu, nearly all in tetrahedral semiconductors, were 0.2 eV from measured ones on average, but both in gaps of over 3.5 eV were 0.8 too high; formation energies were 0.5 eV off for Schottky and Frenkel pairs, nearly all in halides, and a like calculation of neutral oxygen vacancies was 0.8 eV off; those tests had no host whose gap r²SCAN closes."}, "notes": ["Only the nearest neighbours are listed, so longer bonds may be left out.", "The remaining notes are on the crystal's structure and ground state.", "r²SCAN+rVV10 puts Cu's and Ag's filled d levels too high, so such a compound's gap is typically 0.6 to 1.1 eV too narrow, and can close."], "caution": "Some of these results are doubtful; see the notes after them.", "structure": {"cell": {"a": 8.31, "b": 8.333, "c": 11.581}, "sites": [["Cu", "8b", 0.25, 0.25, 0], ["Cd", "4a", 0, 0, 0.2059], ["Sn", "4a", 0, 0, 0.7189], ["Te", "8c", 0, 0.247, 0.3694], ["S", "8d", 0.2372, 0, 0.5879]], "relaxed_in": "r²SCAN+rVV10", "starting_structure": "a calculated one from the Open Quantum Materials Database"}, "values": {"stable_charges": null, "transition_levels": null, "formation_energy_with_fermi_level_at_valence_band_top_eV": null, "formation_energy_with_fermi_level_in_mid_gap_eV": null}, "ground_state": {"method": "r²SCAN+rVV10", "program": "our DFT code", "energy_above_hull_meV_per_atom": 58, "magnetic_order": "none"}, "notes_on_the_results": {"notes": ["Charges from +2 to −4 were calculated, in a supercell of 48 atoms whose images lie 11.0 Å apart. There, at one mean-value k-point, away from Γ, VASP relaxed 39 defect structures with PBEsol, and then, with r²SCAN+rVV10, the best at each charge that the defect held. A relaxation stops, often at its first step in the second functional, once it is predicted to gain under 4 meV more in the first or 8 meV in the second, and that gain is counted. One that runs out of steps may have up to 50 meV left. The size correction (after Kumagai and Oba) uses a static permittivity of 12.0 to 13.9 by axis, from our DFT code's perturbation theory with r²SCAN. That functional gives this crystal a direct gap of only 0.06 eV, so the permittivity is a rough one, from a coarse k-mesh that avoids the points of high symmetry.", "The band edges are HSE06's, by our DFT code, 0.6 eV apart. Aligned by the mean electrostatic potential, HSE06's valence-band top lies 0.43 eV below r²SCAN+rVV10's, and its conduction-band bottom 0.09 eV above r²SCAN+rVV10's, whose gap is 0.04 eV with the supercell's settings. Since its bands meet or nearly do, r²SCAN+rVV10's edges needn't be the same states as HSE06's, so whatever rests on them is rough. Spin–orbit coupling is left out, and may narrow that gap by up to a few tenths of an eV. Unless it is said below, a deep level stays put while those edges move, so its depth changes by that edge's shift.", "The defect's levels aren't settled, since at a charge of −4 the whole cell rearranged. Started from the same rearrangement, the perfect supercell gains nothing that matters in PBEsol, so the rearrangement is the defect's own, and reaches too far for this cell.", "The study goes on without counting those runs of the defect, so none of the numbers below is settled. The states that are counted give no level in the gap.", "At a charge of 0, with two unpaired electrons and 72% of the atoms' spin on one Cr, it has 2 S at 2.31 Å and 2 Te at 2.62 Å, where Sn had 2 S at 2.49 Å and 2 Te at 2.73 Å.", "Formation energy, not settled: 1.12 eV with the Fermi level in mid-gap (1.12 eV at the valence-band top and 1.12 eV at the conduction-band bottom), under the conditions of growth that favour the defect most, with chemical potentials, counted from the elements at 0 K, of −1.70 eV for Cr and −0.35 eV for Sn, in equilibrium with elemental Cu, solid SnTe from the Materials Project, solid Cu₃SnS₄ from Alexandria, solid Cu₅Sn₂Te₇ from the Materials Project and solid CuCrSnS₄ from the Materials Project. These energies put the crystal 58 meV per atom above its competing phases of other formulas, so it is taken as level with them, which narrows the chemical potentials' range or fixes them.", "At a charge of −4 at least one starting structure didn't settle, or rearranged the whole cell, and is left out. Where Cr has a partly filled d or f shell, its levels are less sure, since r²SCAN misplaces such a shell. At a charge of +2 a state with two unpaired electrons lay lowest in PBEsol, but had some of its charge in a band. So the one that was kept, with no unpaired electrons, may be an excited state, and that charge more stable than it seems.", "These further numbers aren't settled. Another state at a charge of −4 isn't counted, since the whole cell rearranged. If it is counted, then by r²SCAN+rVV10's own states, at +2, +1, 0, −1, −2, −3 and −4, the uncounted state at a charge of −4 misses being stable by 1.96 eV."]}, "run_times": {"this_property": ["Our DFT code, r²SCAN single point, 2 runs (8 atoms): 5 s (4×4×4 k-mesh) and 51 s (432 k-points) on 4 vCPUs.", "Our DFT code, r²SCAN single point with band energies, 4 runs (8 atoms): from 8 s (5×5×5 k-mesh, bands at 4 k-points) to 50 s (245 k-points, bands at 183 k-points) on 4 vCPUs, summing to 96 s.", "Our DFT code, HSE06 single point with band energies, 2 runs (8 atoms, 75 k-points): 56 s (bands at 4 k-points) and 86 s (bands at 2 k-points) on 16 vCPUs.", "Our DFT code, HSE06 single point (8 atoms, 75 k-points): 65 s on 16 vCPUs (Intel Xeon).", "Our DFT code, r²SCAN DFPT permittivity and Born charges with their ground state (8 atoms, 45 k-points): 9.7 min on 4 vCPUs (Intel Xeon Platinum 8488C).", "Our DFT code, r²SCAN DFPT Γ-point phonons with their ground state (8 atoms, 45 k-points): 7.8 min on 16 vCPUs (AMD EPYC).", "pydefect, finite-size charge corrections, 41 runs: 2 to 4 s each on 4 vCPUs, summing to 99 s.", "Its runs, timed or not, include those on the perfect crystal, and any on an element, but not those behind its hull of competing phases."]}}